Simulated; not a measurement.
{"formula": "Ba(O2)2", "space_group": "P2_1/c", "property": "Bader charges", "method": {"name": "r²SCAN, with Bader's analysis of the density", "program": "our DFT code", "known_error": "In our tests on over 100 crystals, our DFT code's and VASP's mean charges of an element differed by 0.01 e in the median, and by about 0.3 e at most, in perchlorates, where our DFT code's match a calculation with all the electrons."}, "notes": ["Sites are numbered by element in the order of the structure's list, and are given only where an element's atoms differ by 0.05 e or more.", "A Bader charge is not an oxidation state: in a salt it's usually smaller, and in an alloy it also counts how the atoms share the space.", "Our own script averages the atoms' charges, and gives any maximum of the density on a bond between two like atoms of a non-metal or metalloid to those atoms.", "The remaining notes are on the crystal's structure and ground state.", "Where the moments lie on non-metals, the gap in r²SCAN can be far narrower than a hybrid functional's.", "r²SCAN can choose the wrong magnetic order, or give one to a crystal that really has none."], "caution": "The crystal's structure or ground state is in some doubt; see the notes after the results.", "structure": {"cell": {"a": 4.229, "b": 10.236, "c": 8.099, "beta": 104.63}, "sites": [["Ba", "4e", 0.1848, 0.1618, 0.3193], ["O", "4e", 0.1315, 0.0728, 0.7303], ["O", "4e", 0.2267, 0.7081, 0.5076], ["O", "4e", 0.2945, 0.0129, 0.6326], ["O", "4e", 0.4209, 0.7122, 0.4024]], "relaxed_in": "r²SCAN", "starting_structure": "a calculated one from the Alexandria database"}, "values": {"mean_charges_e": {"Ba": 1.67, "O": -0.42}, "charges_of_unlike_sites_e": {"O1": -0.38, "O2": -0.42, "O3": -0.44, "O4": -0.43}, "mean_basin_volumes_Å3": {"Ba": 23.4, "O": 14.7}}, "ground_state": {"method": "r²SCAN", "program": "our DFT code", "energy_above_hull_meV_per_atom": 57, "magnetic_order": "ferromagnetic", "kind_of_order_is_decided_in_this_method": false}, "notes_on_the_results": {"notes": ["The basins leave out 3% of the cell, where the density is under 0.001 electrons per bohr³.", "The remaining notes are on the crystal's structure and ground state.", "Started from a learned potential's guess instead, DFT relaxes the crystal into another form, with space group P2_1/c and 16.13 Å³ per atom, which is 14 meV per atom lower, and which the energy above the hull doesn't count."]}, "run_times": {"this_property": ["Our DFT code, r²SCAN single point with Bader charges (20 atoms, 120 k-points, spin-polarised): 20 s on 16 vCPUs (AMD EPYC)."]}}